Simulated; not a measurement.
{"step": "Al(CH3CH(CH2)CH3)3Cl* → Al(CH3CH(CH2)CH3)2Cl* + CH3CH(CH2)CH3*", "abbreviations": {"CH3CH(CH2)CH3": "isobutyl, C4H9"}, "face": "η₂-CuAl(001)", "about": "Part of a network of reactions for the thermal atomic layer deposition of CuAl on itself. The slab was cut from the crystal at rev-vdW-DF2's lattice (a = 12.064, b = 4.085, c = 6.914 Å), and is 11.3 Å thick, with its lowest 70% of atoms held and Al and Cu outermost. That cell is monoclinic, with β = 124.9°. In rev-vdW-DF2 it had the lowest surface energy of 43 endings of 6 low-index faces that aren't polar, each in its smallest cell, at chemical potentials midway between those of the film's equilibria with its two neighbouring solids. In rev-vdW-DF2's tests of this slab with Cl, CO and an adatom, a finer k-mesh than the energies' moved an energy of adsorption by up to 0.02 eV (1.6%), a wider cell (where the site was the same) by 0.01 eV (1.1%), and more held layers by 0.05 eV (3.6%), where the percentages are of those energies' mean size. The film is taken to be this form of the crystal, though it may grow in another, or be amorphous.", "method": "Plane-wave PAW DFT in our DFT code. rev-vdW-DF2 made the structures and vibrations, from starts that learned potentials proposed, and r²SCAN+rVV10, optB88-vdW and RPBE are single points on those structures. optB88-vdW is close kin to rev-vdW-DF2, so their agreement shows little, and RPBE has no dispersion, so it binds large fragments too weakly. A star marks what is adsorbed. Each fragment is alone in its cell on a clean face, where a film that grows is crowded and rough. Energies are electronic, with no zero-point energy unless they say so. The slab is Al72Cu66, with its lowest 96 atoms held, in a cell of 1.48 nm² by 32.5 Å, with a dipole correction. Its k-mesh is 2×2 shifted for structures and 3×3 shifted for energies, which are extrapolated from a Gaussian smearing of 0.2 eV. Each energy had a search for lower electronic states. rev-vdW-DF2's also tested for a magnet, and the other methods have spin only where it found one. Wavenumbers are with the slab held still, so by the reduced mass the stretch of a bond to one of its atoms is too low, by up to about half where that atom is much the lighter. Reactants and products are each at their lowest found, and apart, from runs that aren't among those timed here. Atoms count as bonded within 1.22 times the sum of their covalent radii plus 0.1 Å, and hollows of different stacking aren't told apart.", "search": "The learned potential PET-MAD began 36 scans and 80 guesses with the bonds half made, and refined the lowest, which it also tried at 24 other places. Another learned potential climbed from 32 copies of the lowest tops. DFT tried 3 of the lowest paths, and a lower one may exist. Moves between sites and conformers are taken to be faster than the step. One calculator jumped between all these structures, which is the likely cause of any warning on its trajectory's energy.", "known_errors": ["Against 15 barriers of small molecules on Ru, Rh, Ir and NiAl, derived from measurements (three are those of functionals that match molecular beams, one of them RPBE), the mean absolute error was 0.41 eV (46% of the mean size) in rev-vdW-DF2, 0.50 (55%) in r²SCAN+rVV10, 0.35 (39%) in optB88-vdW and 0.16 (18%) in RPBE. On average rev-vdW-DF2 put the 7 from the gas 0.56 eV (77%) too low, the 5 splittings on the surface 0.29 eV (31%) too low and the 3 recombinations 0.28 eV (22%) too high. In rev-vdW-DF2, 29 differences between them of over 0.2 eV (0.87 on average) were 58% off, and 86% had the right sign. So rev-vdW-DF2 missed our pass mark (0.2 eV and 25%, with differences under 50% off and 85% right in sign). RPBE met it. Trends between faces are barely tested. No measured case had a halogen, a precursor or a large ligand, or was on Mo or a silicide.", "In all 26 whole reactions that were checked against tabulated enthalpies (of metal halides, carbonyls and RuO₄), all four methods put the way from the gaseous precursor to the film too far uphill, by a mean 1.6 to 1.9 eV a molecule (47% to 57% of the mean size). Their spread doesn't show this error, and how it's shared among the steps is unknown.", "A random 162 steps were searched again on PET-MAD alone, about three times as hard and from another seed. In rev-vdW-DF2 its top was over 0.1 eV lower (about 14% of a typical barrier) in 24, and that much higher in 11. Only 10 of the lower ones were converged saddles that lead to the products, and those were at most 0.5 eV lower.", "As a test of the program alone, VASP made r²SCAN+rVV10 single points on the same structures for 1099 steps of smaller fragments without spin. Its barriers differed from our DFT code's by a mean 0.004 eV (0.6% of their mean size), and by at most 0.03."], "outcome": "The top is a saddle that was converged on DFT's forces, with a negative curvature along its mode. DFT relaxations from its two sides gave the structures before and after it. Those could stop at 0.05 eV/Å, so either may be a shelf and no true minimum.", "top_above_the_reactants_eV": {"rev-vdW-DF2": 0.73, "r²SCAN+rVV10": 0.82, "optB88-vdW": 0.72, "RPBE": 0.77, "range": "0.10 eV, 13% of their mean size (0.10 eV without RPBE)"}, "reaction_energy_eV": {"rev-vdW-DF2": -0.84, "r²SCAN+rVV10": -0.77, "optB88-vdW": -0.82, "RPBE": -0.61, "range": "0.23 eV, 30% of their mean size (0.07 eV without RPBE)", "signs": "agree"}, "rates": {"about": "By transition-state theory, at kT/h over the highest in free energy of the top and the two sides, with no tunnelling, diffusion or count of equivalent paths. Where two fragments meet, a constant is per site, and is to be multiplied by both coverages. The adsorbate's atoms vibrate harmonically on a rigid slab, with imaginary modes and those under 50 cm⁻¹ raised to that, which understates the entropy of what is loosely bound.", "°C": [200, 300, 400], "forward": {"rev-vdW-DF2_zero_point_change_to_the_top_eV": -0.01, "rev-vdW-DF2_prefactor_over_the_top_at_300_°C_per_s": "8.8e+12", "log10_rate_constant_per_s": {"rev-vdW-DF2": [5.2, 6.6, 7.6], "r²SCAN+rVV10": [4.2, 5.8, 6.9], "optB88-vdW": [5.3, 6.7, 7.7], "RPBE": [4.8, 6.2, 7.3], "range": [1.1, 0.9, 0.8], "range_without_RPBE": [1.1, 0.9, 0.8]}}, "backward": {"rev-vdW-DF2_zero_point_change_to_the_top_eV": 0.05, "rev-vdW-DF2_prefactor_over_the_top_at_300_°C_per_s": "7.4e+12", "log10_rate_constant_per_s": {"rev-vdW-DF2": [-4.3, -1.3, 0.8], "r²SCAN+rVV10": [-4.5, -1.5, 0.7], "optB88-vdW": [-4.1, -1.1, 1.0], "RPBE": [-2.3, 0.3, 2.2], "range": [2.2, 1.8, 1.5], "range_without_RPBE": [0.4, 0.4, 0.3]}}}, "in_rev-vdW-DF2": {"apart": {"Al(CH3CH(CH2)CH3)3Cl*": "C to 1 Al; Cl to 1 Al", "Al(CH3CH(CH2)CH3)2Cl*": "Al to 1 Al and 1 Cu; Cl to 1 Al", "CH3CH(CH2)CH3*": "C to 1 Al"}, "along_the_path": {"before": {"eV_against_the_top_on_the_structures_mesh": -0.46, "parting_Al1–C28_Å": 2.02, "bonded": "Cl to 1 Al"}, "top": {"eV_against_the_top_on_the_structures_mesh": 0.0, "parting_Al1–C28_Å": 2.29, "bonded": "C to 1 Al; Cl to 1 Al"}, "after": {"eV_against_the_top_on_the_structures_mesh": -1.23, "parting_Al1–C28_Å": 3.55, "bonded": "Al to 1 Al and 1 Cu; C to 1 Al; Cl to 1 Al"}}, "at_the_top": {"bonds_to_the_slab_Å": {"C28–Al(s)": [2.21], "Cl41–Al(s)": [2.4]}, "own_bonds_Å": {"Al1–C2": 1.99, "C2–C5": 1.55, "C5–C7": 1.53, "C5–C11": 1.53, "Al1–C15": 1.99, "C15–C18": 1.54, "C18–C20": 1.53, "C18–C24": 1.53, "Al1–C28": 2.29, "C28–C31": 1.54, "C31–C33": 1.53, "C31–C37": 1.53, "Al1–Cl41": 2.45}, "bader_charge_e": -0.93, "bader_charges_e": {"Al1": 2.21, "C2": -0.67, "C5": 0.09, "C7": 0.01, "C11": 0.02, "C15": -0.67, "C18": 0.08, "C20": 0.02, "C24": 0.02, "C28": -0.86, "C31": 0.09, "C33": 0.02, "C37": 0.02, "Cl41": -0.87}, "work_function_eV": {"clean": 4.1, "with_it": 4.0}, "largest_move_of_a_slab_atom_Å": 0.37, "wavenumbers_cm-1": "376i 29 36 39 42 50 65 69 80 83 86 94 100 115 134 140 159 164 179 197 207 229 234 238 254 261 275 277 316 336 351 370 377 385 407 421 480 542 599 625 627 663 782 790 805 868 871 894 895 903 931 935 936 938 944 948 990 1011 1029 1054 1096 1146 1146 1158 1160 1161 1164 1185 1194 1293 1300 1300 1303 1315 1318 1322 1337 1341 1347 1360 1363 1370 1378 1394 1421 1429 1431 1433 1436 1441 1444 1449 1451 1451 1454 1456 2818 2832 2842 2872 2886 2899 2901 2908 2923 2924 2927 2932 2935 2937 2959 2971 2976 2985 2989 2991 2994 2995 2997 2998 3006 3014 3063", "structure_Å": "Al1 0.00 0.00 3.46; C2 -0.94 0.53 5.13; H3 -0.73 -0.26 5.87; H4 -0.36 1.41 5.47; C5 -2.45 0.89 5.20; H6 -2.60 1.52 6.09; C7 -2.93 1.70 3.99; H8 -2.86 1.11 3.06; H9 -3.99 1.99 4.11; H10 -2.35 2.63 3.85; C11 -3.32 -0.35 5.39; H12 -3.25 -1.03 4.53; H13 -4.38 -0.07 5.51; H14 -3.02 -0.91 6.29; C15 1.68 -1.07 3.41; H16 2.26 -0.79 2.51; H17 2.29 -0.71 4.26; C18 1.60 -2.61 3.49; H19 1.01 -2.97 2.62; C20 0.88 -3.08 4.76; H21 1.41 -2.72 5.65; H22 -0.15 -2.70 4.80; H23 0.84 -4.18 4.81; C24 2.99 -3.24 3.40; H25 3.50 -2.93 2.47; H26 2.93 -4.35 3.40; H27 3.62 -2.93 4.25; C28 0.46 1.92 2.30; H29 -0.64 1.95 2.28; H30 1.00 1.14 1.73; C31 1.25 2.98 3.08; H32 1.83 3.58 2.34; C33 2.30 2.40 4.03; H34 2.99 1.72 3.51; H35 2.90 3.20 4.48; H36 1.83 1.84 4.86; C37 0.31 3.96 3.78; H38 -0.42 4.39 3.07; H39 -0.26 3.46 4.59; H40 0.88 4.78 4.23; Cl41 -1.62 -1.55 2.47; Al(s) 0.15 2.51 0.19; Al(s) -1.33 -2.22 0.18"}}, "notes": ["Whatever has over nine atoms other than H is in a wider cell than the rest. Each energy is taken against its own cell's clean slab."], "run_times": ["a search for a fragment's poses with the learned potential PET-MAD (179 atoms): 1,495 s on 16 vCPUs (AMD EPYC).", "a search for a step's saddles with the learned potential PET-MAD (179 atoms): 5,149 s on 16 vCPUs (Intel Xeon).", "rev-vdW-DF2 search for a saddle and its ends in our DFT code, with the learned potential PET-MAD choosing the steps, 2 runs (179 atoms): 2,375 to 9,178 s each on 16 vCPUs (AMD EPYC, Intel Xeon).", "rev-vdW-DF2 relaxation of a slab in our DFT code (138 atoms): 83 s on 16 vCPUs (AMD EPYC).", "rev-vdW-DF2 single point on a slab in our DFT code, with a search for lower electronic states, 3 runs (138 to 179 atoms): 90 to 1,749 s each on 16 vCPUs (AMD EPYC, Intel Xeon).", "r²SCAN+rVV10 single point on a slab in our DFT code, with a search for lower electronic states, 2 runs (138 to 179 atoms): 339 to 758 s each on 16 vCPUs (AMD EPYC, Intel Xeon).", "optB88-vdW single point on a slab in our DFT code, with a search for lower electronic states, 2 runs (138 to 179 atoms): 95 to 152 s each on 16 vCPUs (AMD EPYC).", "RPBE single point on a slab in our DFT code, with a search for lower electronic states, 2 runs (138 to 179 atoms): 93 to 117 s each on 16 vCPUs (AMD EPYC).", "searches for saddles and their ends with a learned potential, and not DFT (179 atoms): 35 s on one shared H100.", "rev-vdW-DF2 force constants of an adsorbate by finite differences in our DFT code, 7 runs (179 atoms): 1,325 to 5,588 s each on 16 vCPUs (AMD EPYC, Intel Xeon)."]}